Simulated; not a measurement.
{"formula": "ScTe2", "space_group": "C2/m", "property": "plasma frequency and Fermi velocity", "method": {"name": "r²SCAN+rVV10", "program": "The DFT code and BoltzTraP2 26.3.1", "known_error": "In our tests on 28 metals, its plasma frequencies missed the measured ones by 13% in the median and were mostly too high, most of all in the magnets Fe and FeSn, at 1.7 and 2.6 times the measured."}, "notes": ["BoltzTraP2 interpolated the bands from 7453 irreducible k-points. The sums over the Fermi surface are at 300 K, without spin–orbit coupling. The plasma frequency is Drude's, unscreened. All electrons are taken to have one mean free path λ, which isn't calculated. Correlations that make electrons heavier are left out."], "caution": "Some of these results are doubtful; see the notes after them.", "structure": {"cell": {"a": 10.729, "b": 3.954, "c": 8.73, "beta": 120.95}, "sites": [["Sc", "4i", 0.1619, 0, 0.1921], ["Te", "4i", 0.1426, 0, 0.5339], ["Te", "4i", 0.4116, 0, 0.1095]], "relaxed_in": "r²SCAN+rVV10", "starting_structure": "a calculated one from the Alexandria database"}, "values": {"plasma_frequency_eV": 1.3, "rms_fermi_velocity_1e5_m_per_s": 3.55, "resistivity_times_mean_free_path_1e-16_ohm_m2": 110, "lowest_plasma_frequency_eV": 0.75, "highest_plasma_frequency_eV": 1.55, "resistivity_times_mean_free_path_along_best_axis_1e-16_ohm_m2": 82.8, "resistivity_times_mean_free_path_along_worst_axis_1e-16_ohm_m2": 260}, "ground_state": {"method": "r²SCAN+rVV10", "program": "dft", "energy_above_hull_meV_per_atom": 80, "magnetic_order": "none"}, "notes_on_the_results": {"notes": ["The plasma frequency is 1.55 eV at 9° from a, 1.46 along b and 0.75 at 9° from the normal to the ab plane, with a root mean square of 1.30. On their own k-mesh, these sums have 0.14 states per eV and atom at the Fermi level.", "The resistivity times λ is 82.8 × 10⁻¹⁶ Ω m² along b, 88.8 at 8° from a and 260 at 8° from the normal to the ab plane, with a harmonic mean of 110.", "In this method it has few carriers, whose number rests on a slight overlap of the bands, so these figures are only rough.", "The remaining notes are on the crystal's structure and ground state.", "Another structure of this formula, one from Alexandria in space group Immm, lies 24 meV per atom below the crystal."]}, "run_times": {"this_property": ["r²SCAN+rVV10 single point with band energies, 12 runs (6 atoms, 300 k-points): from 8 s (bands at 134 k-points) to 40 s (bands at 2,484 k-points) on 16 vCPUs (AMD EPYC), summing to 4.1 min.", "BoltzTraP2, band interpolation and Boltzmann transport, 4 runs (6 atoms, 5 bands): from 2 s (352 irreducible k-points) to 30 s (2,664 irreducible k-points) on 4 vCPUs (Intel Xeon), summing to 39 s.", "BoltzTraP2, band interpolation and Boltzmann transport (6 atoms, 5 bands, 7,453 irreducible k-points): 2.2 min on 32 vCPUs (AMD EPYC).", "Together these used 2.3 vCPU-hours."]}}